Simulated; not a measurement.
{"formula": "TiTaPd2", "space_group": "P4/mmm", "property": "relaxed structure and formation energy", "method": {"name": "r²SCAN", "program": "dft", "known_error": "On alloys and other crystals with few anions or none in our tests, it missed measured formation enthalpies by 0.05 eV per atom and volumes by 1.5% on average. Its competing phases and elements may have used any of our builds. Put on one zero, their energies agreed within 0.13 meV per atom in nine of ten, but about one magnetic run in fifty ended in another state."}, "notes": ["A learned potential took the relaxation's first steps, and DFT finished it. No distortion of lower symmetry was looked for, except any that an order of spins or orbitals brings, so the crystal may be unstable against one.", "The values with spin–orbit coupling rest on a further run, with no atom moved and the spins started along c. All the others leave it out.", "The hull is built from a list of measured and predicted phases of these elements, in the same method. Most of those were relaxed by a learned potential and then loosely by DFT, which in a few left the potential's cell as it was.", "In our tests the cohesive energies of 22 transition metals missed by 0.4 eV per atom on average, and a compound carries its elements' errors in proportion.", "The states at the Fermi level are averaged over about 0.1 eV.", "The formation energy is relative to ω-Ti (lower in r²SCAN than its usual form), bcc Ta and fcc Pd (ferromagnetic in r²SCAN, unlike the real metal; the moments lower that metal by about 10 meV per Pd atom).", "Our list of phases has no other structure of this formula, so none was compared.", "r²SCAN can give a metal moments that are too large, or that the real one lacks, and can choose the wrong order."], "caution": "Some of these results are doubtful; see the notes after them.", "structure": {"cell": {"a": 2.813, "c": 7.953}, "sites": [["Ti", "1a", 0, 0, 0], ["Ta", "1b", 0, 0, 0.5], ["Pd", "2h", 0.5, 0.5, 0.2447]], "relaxed_in": "r²SCAN", "before_relaxation": {"source": "a calculated one from the Alexandria database", "space_group": "P4/mmm", "cell": {"a": 2.826, "c": 8.021}, "sites": [["Ti", "1a", 0, 0, 0], ["Ta", "1b", 0, 0, 0.5], ["Pd", "2h", 0.5, 0.5, 0.2443]]}}, "values": {"formation_energy_eV_per_atom": -0.407, "energy_above_hull_meV_per_atom": 83, "cohesive_energy_eV_per_atom": 5.62, "band_gap_eV": 0.0, "states_at_fermi_level_per_eV_per_atom": 0.74, "unenhanced_sommerfeld_coefficient_mJ_per_K2_per_mol_of_atoms": 1.75, "density_g_per_cm3": 11.66, "volume_Å3_per_atom": 15.73, "magnetic_order": "antiferromagnetic", "kind_of_order_is_decided_in_this_method": false, "net_moment_μB_per_formula_unit": 0.0, "formation_energy_with_spin_orbit_eV_per_atom": -0.405, "band_gap_with_spin_orbit_eV": 0.0, "states_at_fermi_level_with_spin_orbit_per_eV_per_atom": 0.75, "dimensions_of_bonding": 3, "is_polar": false, "nearest_neighbours_Å": {"Ti–Pd": 2.78, "Ta–Ta": 2.81}, "neighbours": {"Ti": "8 Pd at 2.78 Å and 4 Ti at 2.81 Å [cuboctahedron]", "Ta": "4 Ta at 2.81 Å and 8 Pd at 2.84 Å [cuboctahedron]", "Pd": "4 Ti at 2.78 Å, 4 Pd at 2.81 Å and 4 Ta at 2.84 Å [cuboctahedron]"}, "shortest_distances_of_other_pairs_Å": {"Ti–Ta": 3.98}, "lowest_mixture_of_other_formulas": [{"formula": "TiPd2", "space_group": "Immm", "share_of_atoms": 0.75, "formation_energy_eV_per_atom": -0.649, "structure_is_from": "the Materials Project"}, {"formula": "Ta", "space_group": "P-42_1m", "share_of_atoms": 0.25, "formation_energy_eV_per_atom": -0.01, "lies_below_the_elements_reference": true, "structure_is_from": "the Materials Project"}], "energy_above_that_mixture_meV_per_atom": 83}, "notes_on_the_results": {"notes": ["The magnetic order is undecided, since the lowest states are too close to rank with confidence."]}, "run_times": {"relaxation_and_ground_state": ["The learned potential PET-MAD, first guess at the structure, which DFT may not use (4 atoms): 14 s on 4 vCPUs (AMD EPYC).", "r²SCAN single point, 13 runs: from 4 s (4 atoms, 486 k-points, light settings) to 29 s (8 atoms, 300 k-points, spin-polarised, light settings) on 4 vCPUs, summing to 2.2 min.", "r²SCAN single point, 5 runs (spin-polarised): from 14 s (16 atoms, 192 k-points, light settings) to 59 s (16 atoms, 864 k-points) on 16 vCPUs, summing to 2.1 min.", "r²SCAN relaxation (4 atoms, 588 k-points, spin-polarised, 5 steps): 15 s on 4 vCPUs (AMD EPYC).", "r²SCAN relaxation, 3 runs (spin-polarised): from 16 s (4 atoms, 3,380 k-points, 6 steps) to 31 s (16 atoms, 168 k-points, 5 steps) on 16 vCPUs (AMD EPYC), summing to 67 s.", "r²SCAN single point, 2 runs (8 atoms, spin-polarised, light settings): 28 s (243 k-points) and 36 s (294 k-points) on 4 vCPUs (AMD EPYC).", "r²SCAN single point with band energies (8 atoms, 1,728 k-points, bands at 198 k-points, spin-polarised): 25 s on 16 vCPUs (AMD EPYC).", "r²SCAN single point with density of states (8 atoms, 162 k-points, 1,296-point k-mesh for the density of states, spin-polarised): 13 s on 16 vCPUs (AMD EPYC).", "r²SCAN+SOC single point with density of states (8 atoms, 162 k-points, 1,296-point k-mesh for the density of states): 24 s on 16 vCPUs (AMD EPYC).", "Together these used 82 vCPU-minutes."]}}